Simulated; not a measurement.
{"formula": "PtF3", "space_group": "R-3", "property": "Bader charges", "method": {"name": "r²SCAN, with Bader's analysis of the density", "program": "our DFT code", "known_error": "In our tests on over 100 crystals, our DFT code's and VASP's mean charges of an element differed by 0.01 e in the median, and by about 0.3 e at most, in perchlorates, where our DFT code's match a calculation with all the electrons."}, "notes": ["Sites are numbered by element in the order of the structure's list, and are given only where an element's atoms differ by 0.05 e or more.", "A Bader charge is not an oxidation state: in a salt it's usually smaller, and in an alloy it also counts how the atoms share the space.", "Our own script averages the atoms' charges, and gives any maximum of the density on a bond between two like atoms of a non-metal or metalloid to those atoms.", "The values leave out spin–orbit coupling.", "The remaining notes are on the crystal's structure and ground state.", "With spin–orbit coupling a gap in r²SCAN is usually too narrow, so it needn't be nearer the real one than the gap without.", "The magnetic orders were compared without spin–orbit coupling, which is strong on Pt, and can change which is lowest.", "r²SCAN can choose the wrong magnetic order, or give one to a crystal that really has none."], "caution": "The crystal's structure or ground state is in some doubt; see the notes after the results.", "values": {"mean_charges_e": {"Pt": 1.7, "F": -0.57}, "charges_of_unlike_sites_e": {"Pt1": 1.42, "Pt2": 1.98}, "mean_basin_volumes_Å3": {"Pt": 14.6, "F": 13.0}}, "structure": {"cell": {"a": 5.057, "c": 14.492}, "sites": [["Pt", "3a", 0, 0, 0], ["Pt", "3b", 0, 0, 0.5], ["F", "18f", 0.0237, 0.347, 0.2458]], "relaxed_in": "r²SCAN", "starting_structure": "a calculated one from the Open Quantum Materials Database"}, "ground_state": {"method": "r²SCAN", "program": "our DFT code", "energy_above_hull_meV_per_atom": 26, "magnetic_order": "ferromagnetic"}, "notes_on_the_results": {"notes": ["The remaining notes are on the crystal's structure and ground state.", "Without a U, the gap in r²SCAN of a compound with moments on an open d shell can be several times too narrow."]}, "run_times": {"this_property": ["Our DFT code, r²SCAN single point with Bader charges (8 atoms, 8×8×8 k-mesh, spin-polarised): 7 s on 16 vCPUs (AMD EPYC)."]}}